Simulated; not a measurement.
{"formula": "SrSn2Te3", "space_group": "Pmc2_1", "property": "electric field gradients and quadrupole couplings", "method": {"name": "r²SCAN+rVV10", "program": "dft", "known_error": "In our tests on 74 crystals, 83 quadrupole couplings of various elements lay typically 10% from the measured ones, and within 25% four times in five, though small ones can be far off."}, "notes": ["The gradients are for atoms at rest. Vzz is the tensor's principal value of largest size. A coupling is the size of eQVzz/h, for the isotope's tabulated quadrupole moment Q (Stone, IAEA, INDC(NDS)-0833, 2021). A site's number counts its element's sites in the structure's order.", "Spin–orbit coupling is left out, which can move the gradients at and beside Sn and Te. In our tests it moved some heavy elements' by next to nothing, and Bi's in Bi₂Se₃ by over half.", "The remaining notes are on the crystal's structure and ground state.", "Without spin–orbit coupling, a narrow gap in r²SCAN+rVV10 of a compound of Sb, Te, Hg or Tl can be too wide as well as too narrow."], "structure": {"cell": {"a": 4.321, "b": 11.786, "c": 7.905}, "sites": [["Sr", "2a", 0, 0.1264, 0], ["Sn", "2a", 0, 0.1799, 0.4544], ["Sn", "2b", 0.5, 0.4918, 0.4885], ["Te", "2a", 0, 0.3723, 0.6864], ["Te", "2b", 0.5, 0.0628, 0.6878], ["Te", "2b", 0.5, 0.2944, 0.2055]], "relaxed_in": "r²SCAN+rVV10", "starting_structure": "a calculated one from the Alexandria database"}, "values": {"sites": {"Sr": {"Vzz_1e21_V_per_m2": 3.31, "asymmetry": 0.46, "Vzz_axis": "at 77° to its shortest bond (to Te)", "isotope": "87Sr", "quadrupole_coupling_size_MHz": 24.4, "highest_NQR_line_MHz": 4.0}, "Sn1": {"Vzz_1e21_V_per_m2": -8.82, "asymmetry": 0.11}, "Sn2": {"Vzz_1e21_V_per_m2": 3.71, "asymmetry": 0.61}, "Te1": {"Vzz_1e21_V_per_m2": 12.1, "asymmetry": 0.4}, "Te2": {"Vzz_1e21_V_per_m2": -16.8, "asymmetry": 0.22}, "Te3": {"Vzz_1e21_V_per_m2": 17.9, "asymmetry": 0.24}}}, "ground_state": {"method": "r²SCAN+rVV10", "program": "dft", "energy_above_hull_meV_per_atom": 83, "magnetic_order": "none"}, "notes_on_the_results": {"notes": ["The remaining notes are on the crystal's structure and ground state.", "Another structure of this formula, one from Alexandria in space group Immm, lies 42 meV per atom below the crystal."]}, "run_times": {"this_property": ["r²SCAN+rVV10 single point with electric field gradients (12 atoms, 120 k-points): 48 s on 4 vCPUs (AMD EPYC)."]}}